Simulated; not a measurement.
{"formula": "Na5TiCl8", "space_group": "Cmmm", "property": "orbital make-up of the electronic states", "method": {"name": "r²SCAN+U+rVV10 (U = 1.4 eV on Ti), with Löwdin's projections of the states", "program": "our DFT code", "known_error": "In our tests on eleven compounds of Cr to Ni, VASP's U, which acts on other orbitals than our DFT code's, gave the d states 1 to 9 points more of the valence edge, in one made the lowest empty state another band's, and moved the d states' centre up by up to 0.4 eV and the anion's p down by up to 0.6 in the five where those were compared, while another choice of orbitals often changes a share by 10 to 60% of itself."}, "notes": ["Our DFT code projects the states on free atoms' orbitals, made orthogonal by Löwdin's method, and our own script averages over energy, so counts and shares are approximate.", "A shell's centre is the mean energy of the middle 80% of its filled states, over all its element's atoms, and its marks are the means around their 10% and 90% points. Its count includes its share of the bonds, so a formally empty shell has one too.", "Energies are from the valence-band top, and states are counted down to −17 eV. A shell may have gaps between its marks, so its centre is a mean and needn't be a level. Weight in a distant band can pull a mark far out, and the centre too.", "The U lowers the filled states of the shell that it acts on and raises the empty ones, so these figures depend on its size.", "The shares of the highest filled and the lowest empty state are means over any states that are degenerate with them. Those within 0.3 eV can differ, since a flatter band nearby can outweigh that state.", "The rest of the states lies in shells that aren't named, such as most elements' outer s, or in no orbital, as between the atoms. Most metals' empty p shells aren't projected on, so their neighbours' counts and shares take in part of that weight.", "The remaining notes are on the crystal's structure and ground state.", "In our tests on five chlorides and bromides, the gap in r²SCAN with a U was up to 1.5 eV too narrow.", "r²SCAN+U+rVV10 can choose the wrong magnetic order, or give one to a crystal that really has none.", "A U can give moments to a compound with one d electron that really has none, as it does the metal SrVO₃, and VO₂, whose ions really pair."], "caution": "The crystal's structure or ground state is in some doubt; see the notes after the results.", "structure": {"cell": {"a": 7.755, "b": 11.046, "c": 7.837}, "sites": [["Na", "2a", 0, 0, 0], ["Na", "8m", 0.25, 0.25, 0.2423], ["Ti", "2d", 0, 0, 0.5], ["Cl", "4i", 0, 0.2459, 0], ["Cl", "4j", 0, 0.2251, 0.5], ["Cl", "8o", 0.2242, 0, 0.2824]], "relaxed_in": "r²SCAN+U+rVV10 (U = 1.4 eV on Ti)", "starting_structure": "a calculated one, made by putting other elements into a structure from the Materials Project or the Crystallography Open Database and relaxing it with the learned potential PET-OMat"}, "values": {"filled_shells": {"Ti 3d": {"electrons_per_atom": 2.4, "centre_eV": null, "lower_mark_eV": null, "upper_mark_eV": -0.1}, "Cl 3p": {"electrons_per_atom": 5.6, "centre_eV": -2.73, "lower_mark_eV": -3.9, "upper_mark_eV": -1.8}}, "shares_within_0.3_eV_of_the_valence_band_top_percent": {"Ti 3d": 79, "Cl 3p": 19, "the rest": 2}, "shares_within_0.3_eV_of_the_conduction_band_bottom_percent": {"Ti 3d": 88, "Cl 3p": 10, "the rest": 3}, "shares_of_the_highest_filled_state_percent": {"Ti 3d": 77, "Cl 3p": 22, "the rest": 1}, "shares_of_the_lowest_empty_state_percent": {"Ti 3d": 86, "Cl 3p": 10, "the rest": 4}, "other_spins_edge_below_the_valence_band_top_eV": 1.61, "other_spins_edge_above_the_conduction_band_bottom_eV": 0.66, "top_and_bottom_have_opposite_spins": false}, "ground_state": {"method": "r²SCAN+U+rVV10", "program": "our DFT code", "energy_above_hull_meV_per_atom": 5, "magnetic_order": "ferromagnetic", "kind_of_order_is_decided_in_this_method": false}, "notes_on_the_results": {"notes": ["Part of Ti 3d lies far down, among the s bands, which pull its lower mark down to −6.9 eV, and can pull its centre too, which comes out at −2.47 eV, so neither is given as a value.", "The remaining notes are on the crystal's structure and ground state.", "The magnetic order is undecided, since the lowest states are too close to rank with confidence.", "The gap depends on the order: in r²SCAN+U+rVV10 and on the same k-points, another state, with opposed spins and no net moment, has a gap that is 0.13 eV wider.", "The electrons with a U may settle in several states, and this is the lowest that a search found in this cell."]}, "run_times": {"this_property": ["Our DFT code, r²SCAN+U+rVV10 single point with density of states (14 atoms, 4×4×4 k-mesh, 567-point k-mesh for the density of states, spin-polarised): 57 s on 16 vCPUs (Intel Xeon)."]}}